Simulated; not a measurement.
{"material": "Cr(110) on BN(0001) (layered boron nitride structure)", "family": "metal films on covalent crystals", "design": {"metal": "Cr(110)", "substrate": "hBN(0001)"}, "interface": "Cr(110) on BN(0001) (layered boron nitride structure)", "metal_structure": "bcc", "model": "A clean film on a clean face, at 0 K. It is strained to a common cell with at least six of its atoms to a layer, and never to a smaller one or a multiple of that, even where the two lattices match, so it usually meets the face at many different sites. The work of adhesion is the work to part them, or twice the metal's surface energy if that is less. The contact angle follows from it by the Young–Dupré equation.", "method": "r²SCAN+rVV10 with PAW at 450 eV, in our DFT code. The learned potential PET-MAD searched for the face's reconstruction and the film's placing, and DFT relaxed the lowest that it found, with the ceramic's lower half held and the film's outer layers rigid. There is no dipole correction. Each material's crystal and surface energy, and an insulator's band edges, were calculated once beforehand, and aren't among this design's timed runs.", "check_against_measurements": {"summary": "This method failed its check. The work of adhesion was compared with published wetting, mostly read at second hand. Nearly all is of liquid drops, whose works were divided by 0.78, the median ratio of the liquids' measured tensions to the calculated surface energies. On 27 pairs, changes were 0.65 J/m² off, where 0.45 was allowed and predicting none gives 0.61, and the values were 0.7 J/m² too high on average, perhaps because the measured faces were oxidised. Changes of metal on one crystal were 0.44 off, against 0.70, and changes of crystal 0.92, against 0.36. The angle was not scored, and the height and the barrier are unchecked. Only six of the listed crystals were compared, and no film of Sb, Bi or a compound.", "properties": {}}, "warnings": ["This method makes chromium far too magnetic, with 2.4 to 2.8 μB inside test films and a lattice constant of 2.945 Å in our DFT code, and 2.7 μB and 2.950 Å for the crystal in VASP, against a measured 0.62 μB and 2.884 Å (as quoted by Harris-Lee et al. 2021, arXiv:2103.02532). Held nonmagnetic, in cells of other strains, its surface energy was a quarter higher, and its work to part about 0.1 J/m² higher on three oxides and 1.0 higher on one nitride. So its values needn't be real chromium's.", "The pair was screened for reactions by a potential with no spin, which can miss this metal's."], "caution": "Some of these results are doubtful; see the notes after them.", "work_of_adhesion_J_per_m2": 0.29, "work_to_part_J_per_m2": 0.29, "work_to_part_before_sides_relax_J_per_m2": 0.6, "work_to_part_by_PET_MAD_J_per_m2": 0.56, "given_back_as_sides_relax_J_per_m2": {"film": 0.05, "ceramic": 0.27}, "contact_angle_degrees": 155, "metal_surface_energy_J_per_m2": 3.13, "ceramic_surface_energy_mean_of_both_faces_J_per_m2": 0.2, "first_layer_above_highest_ceramic_atom_angstrom": 2.3, "first_layer_to_nearest_ceramic_atom": {"Cr–B": {"least_angstrom": 2.6, "mean_angstrom": 2.72, "film_atoms": 10, "film_atoms_near_the_least": 10, "near_means_within_angstrom": 0.35}, "Cr–N": {"least_angstrom": 2.37, "mean_angstrom": 2.7, "film_atoms": 10, "film_atoms_near_the_least": 4, "near_means_within_angstrom": 0.35}}, "in_the_top_angstrom_of_a_cell_of_the_bare_face": "1 N and 1 B", "area_angstrom2": 65.0, "film_principal_strains": [0.0399, 0.0189], "angle_as_laid_between_film_shortest_in_plane_bond_and_face_shortest_repeat_degrees": 19.1, "k_mesh": [4, 3, 1], "electron_barrier_with_HSE06_edges_eV": 2.25, "ceramic_HSE06_gap_on_its_mesh_eV": 5.73, "barrier_range_over_the_middle_atoms_eV": 0.2, "barrier_definition": "The bulk's HSE06 conduction edge, lined up on the electrostatic potential at the slab's middle atoms, less the slab's r²SCAN+rVV10 Fermi level. The range is the span of those atoms' line-ups. That span is between single sites of a thin, relaxed slab, and isn't the mean's error. In 173 test designs the innermost atoms alone moved the mean by at most about 0.25 eV.", "bulk_HSE06_and_r2SCAN_edges_seconds_on_16_CPUs": 17, "structure_relaxed_by_PET_MAD": {"cell_angstrom": [[-7.502, 0.0, 0.0], [2.501, -8.662, 0.0], [0.0, 0.0, 29.736]], "elements": ["B", "B", "B", "B", "B", "B", "B", "B", "B", "B", "B", "B", "N", "N", "N", "N", "N", "N", "N", "N", "N", "N", "N", "N", "B", "B", "B", "B", "B", "B", "B", "B", "B", "B", "B", "B", "N", "N", "N", "N", "N", "N", "N", "N", "N", "N", "N", "N", "B", "B", "B", "B", "B", "B", "B", "B", "B", "B", "B", "B", "N", "N", "N", "N", "N", "N", "N", "N", "N", "N", "N", "N", "B", "B", "B", "B", "B", "B", "B", "B", "B", "B", "B", "B", "N", "N", "N", "N", "N", "N", "N", "N", "N", "N", "N", "N", "Cr", "Cr", "Cr", "Cr", "Cr", "Cr", "Cr", "Cr", "Cr", "Cr", "Cr", "Cr", "Cr", "Cr", "Cr", "Cr", "Cr", "Cr", "Cr", "Cr", "Cr", "Cr", "Cr", "Cr", "Cr", "Cr", "Cr", "Cr", "Cr", "Cr", "Cr", "Cr", "Cr", "Cr", "Cr", "Cr", "Cr", "Cr", "Cr", "Cr"], "positions_angstrom": [[-2.49, -5.77, 5.502], [-3.741, -3.605, 5.502], [-4.991, -1.439, 5.502], [0.01, -5.77, 5.502], [-1.24, -3.605, 5.502], [-2.49, -1.439, 5.502], [-1.24, -7.936, 5.502], [-4.991, -5.77, 5.502], [-6.241, -3.605, 5.502], [0.01, -1.439, 5.502], [1.26, -7.936, 5.502], [-3.741, -7.936, 5.502], [-3.74, -5.048, 5.5], [-4.991, -2.883, 5.5], [-6.241, -0.718, 5.5], [-1.24, -5.048, 5.5], [-2.49, -2.883, 5.5], [-3.741, -0.718, 5.5], [-2.49, -7.214, 5.5], [1.26, -5.048, 5.5], [0.01, -2.883, 5.5], [-1.24, -0.718, 5.5], [0.01, -7.214, 5.5], [-4.991, -7.214, 5.5], [-3.751, -5.053, 8.813], [-5.001, -2.887, 8.813], [-6.251, -0.722, 8.813], [-1.25, -5.053, 8.813], [-2.5, -2.887, 8.813], [-3.751, -0.722, 8.813], [-2.5, -7.218, 8.813], [1.25, -5.053, 8.813], [0.0, -2.887, 8.813], [-1.25, -0.722, 8.813], [0.0, -7.218, 8.813], [-5.001, -7.218, 8.813], [-2.5, -5.775, 8.813], [-3.751, -3.609, 8.813], [-5.001, -1.444, 8.813], [0.0, -5.775, 8.813], [-1.25, -3.609, 8.813], [-2.5, -1.444, 8.813], [-1.25, -7.94, 8.813], [-5.001, -5.775, 8.813], [-6.251, -3.609, 8.813], [0.0, -1.444, 8.813], [1.25, -7.94, 8.813], [-3.751, -7.94, 8.813], [-2.456, -5.747, 12.42], [-3.706, -3.582, 12.419], [-4.957, -1.416, 12.417], [0.044, -5.747, 12.416], [-1.205, -3.582, 12.42], [-2.456, -1.416, 12.419], [-1.206, -7.912, 12.416], [-4.956, -5.747, 12.418], [-6.207, -3.581, 12.415], [0.045, -1.416, 12.421], [1.295, -7.913, 12.42], [-3.706, -7.913, 12.42], [-3.706, -5.025, 12.423], [-4.957, -2.86, 12.417], [-6.207, -0.694, 12.419], [-1.206, -5.025, 12.42], [-2.456, -2.86, 12.422], [-3.706, -0.694, 12.417], [-2.456, -7.191, 12.42], [1.294, -5.025, 12.418], [0.044, -2.86, 12.42], [-1.206, -0.694, 12.422], [0.044, -7.191, 12.416], [-4.956, -7.191, 12.422], [-3.657, -4.924, 16.279], [-4.885, -2.806, 16.239], [-6.166, -0.628, 16.361], [-1.165, -4.958, 16.361], [-2.37, -2.769, 16.231], [-3.685, -0.646, 16.183], [-2.39, -7.118, 16.387], [1.316, -4.977, 16.183], [0.11, -2.786, 16.387], [-1.156, -0.593, 16.279], [0.116, -7.137, 16.239], [-4.87, -7.1, 16.231], [-2.432, -5.67, 16.272], [-3.606, -3.477, 16.131], [-4.94, -1.377, 16.155], [0.061, -5.708, 16.155], [-1.124, -3.51, 16.248], [-2.413, -1.315, 16.179], [-1.136, -7.875, 16.261], [-4.913, -5.646, 16.179], [-6.137, -3.544, 16.261], [0.069, -1.339, 16.272], [1.395, -7.808, 16.131], [-3.624, -7.841, 16.248], [-5.682, -7.361, 18.401], [-7.971, -8.92, 18.295], [-5.651, -12.35, 18.443], [-10.372, -10.484, 18.41], [-10.383, -5.532, 18.453], [-5.471, -4.589, 18.295], [-7.872, -6.153, 18.41], [-5.382, -9.863, 18.453], [-10.652, -8.019, 18.443], [-8.182, -11.692, 18.401], [-6.719, -5.417, 20.194], [-9.243, -7.205, 20.264], [-6.79, -10.662, 20.257], [-4.261, -8.923, 20.279], [-9.286, -12.421, 20.215], [-11.791, -6.331, 20.257], [-6.785, -8.09, 20.215], [-4.242, -11.536, 20.264], [-9.219, -9.748, 20.194], [-9.262, -4.592, 20.279], [-5.514, -7.195, 22.154], [-8.014, -8.928, 22.154], [-5.514, -12.392, 22.154], [-10.515, -10.66, 22.154], [-10.515, -5.463, 22.154], [-5.514, -4.596, 22.154], [-8.014, -6.329, 22.154], [-5.514, -9.794, 22.154], [-10.515, -8.061, 22.154], [-8.014, -11.526, 22.154], [-6.764, -5.463, 24.236], [-9.265, -7.195, 24.236], [-6.764, -10.66, 24.236], [-4.264, -8.928, 24.236], [-9.265, -12.392, 24.236], [-11.765, -6.329, 24.236], [-6.764, -8.061, 24.236], [-4.264, -11.526, 24.236], [-9.265, -9.794, 24.236], [-9.265, -4.596, 24.236]]}, "structure_relaxed_by_DFT": {"cell_angstrom": [[-7.502, 0.0, 0.0], [2.501, -8.662, 0.0], [0.0, 0.0, 29.736]], "elements": ["B", "B", "B", "B", "B", "B", "B", "B", "B", "B", "B", "B", "N", "N", "N", "N", "N", "N", "N", "N", "N", "N", "N", "N", "B", "B", "B", "B", "B", "B", "B", "B", "B", "B", "B", "B", "N", "N", "N", "N", "N", "N", "N", "N", "N", "N", "N", "N", "B", "B", "B", "B", "B", "B", "B", "B", "B", "B", "B", "B", "N", "N", "N", "N", "N", "N", "N", "N", "N", "N", "N", "N", "B", "B", "B", "B", "B", "B", "B", "B", "B", "B", "B", "B", "N", "N", "N", "N", "N", "N", "N", "N", "N", "N", "N", "N", "Cr", "Cr", "Cr", "Cr", "Cr", "Cr", "Cr", "Cr", "Cr", "Cr", "Cr", "Cr", "Cr", "Cr", "Cr", "Cr", "Cr", "Cr", "Cr", "Cr", "Cr", "Cr", "Cr", "Cr", "Cr", "Cr", "Cr", "Cr", "Cr", "Cr", "Cr", "Cr", "Cr", "Cr", "Cr", "Cr", "Cr", "Cr", "Cr", "Cr"], "positions_angstrom": [[-2.49, -5.77, 5.502], [-3.741, -3.605, 5.502], [-4.991, -1.439, 5.502], [0.01, -5.77, 5.502], [-1.24, -3.605, 5.502], [-2.49, -1.439, 5.502], [-1.24, -7.936, 5.502], [-4.991, -5.77, 5.502], [-6.241, -3.605, 5.502], [0.01, -1.439, 5.502], [1.26, -7.936, 5.502], [-3.741, -7.936, 5.502], [-3.74, -5.048, 5.5], [-4.991, -2.883, 5.5], [-6.241, -0.718, 5.5], [-1.24, -5.048, 5.5], [-2.49, -2.883, 5.5], [-3.741, -0.718, 5.5], [-2.49, -7.214, 5.5], [1.26, -5.048, 5.5], [0.01, -2.883, 5.5], [-1.24, -0.718, 5.5], [0.01, -7.214, 5.5], [-4.991, -7.214, 5.5], [-3.751, -5.053, 8.813], [-5.001, -2.887, 8.813], [-6.251, -0.722, 8.813], [-1.25, -5.053, 8.813], [-2.5, -2.887, 8.813], [-3.751, -0.722, 8.813], [-2.5, -7.218, 8.813], [1.25, -5.053, 8.813], [0.0, -2.887, 8.813], [-1.25, -0.722, 8.813], [0.0, -7.218, 8.813], [-5.001, -7.218, 8.813], [-2.5, -5.775, 8.813], [-3.751, -3.609, 8.813], [-5.001, -1.444, 8.813], [0.0, -5.775, 8.813], [-1.25, -3.609, 8.813], [-2.5, -1.444, 8.813], [-1.25, -7.94, 8.813], [-5.001, -5.775, 8.813], [-6.251, -3.609, 8.813], [0.0, -1.444, 8.813], [1.25, -7.94, 8.813], [-3.751, -7.94, 8.813], [-2.43, -5.733, 12.094], [-3.68, -3.568, 12.082], [-4.932, -1.402, 12.096], [0.069, -5.733, 12.096], [-1.18, -3.568, 12.093], [-2.43, -1.402, 12.085], [-1.18, -7.899, 12.094], [-4.931, -5.733, 12.086], [-6.181, -3.568, 12.094], [0.07, -1.402, 12.094], [1.321, -7.899, 12.082], [-3.681, -7.899, 12.095], [-3.68, -5.011, 12.086], [-4.931, -2.846, 12.092], [-6.182, -0.68, 12.102], [-1.181, -5.011, 12.102], [-2.43, -2.846, 12.085], [-3.681, -0.68, 12.091], [-2.431, -7.177, 12.105], [1.32, -5.011, 12.09], [0.07, -2.846, 12.106], [-1.18, -0.68, 12.087], [0.07, -7.177, 12.092], [-4.931, -7.177, 12.084], [-3.621, -5.019, 15.358], [-4.855, -2.864, 15.279], [-6.102, -0.709, 15.675], [-1.1, -5.04, 15.675], [-2.352, -2.854, 15.348], [-3.621, -0.708, 15.244], [-2.351, -7.193, 15.523], [1.38, -5.039, 15.244], [0.149, -2.862, 15.523], [-1.12, -0.688, 15.358], [0.146, -7.195, 15.278], [-4.853, -7.185, 15.348], [-2.39, -5.743, 15.539], [-3.594, -3.573, 15.253], [-4.872, -1.43, 15.314], [0.129, -5.761, 15.314], [-1.105, -3.577, 15.569], [-2.363, -1.418, 15.199], [-1.107, -7.926, 15.326], [-4.864, -5.749, 15.2], [-6.108, -3.595, 15.326], [0.111, -1.412, 15.539], [1.407, -7.904, 15.253], [-3.605, -7.908, 15.569], [-5.628, -7.221, 18.036], [-8.098, -8.914, 18.021], [-5.668, -12.416, 17.894], [-10.562, -10.608, 17.999], [-10.537, -5.511, 17.911], [-5.597, -4.584, 18.021], [-8.061, -6.277, 18.0], [-5.536, -9.842, 17.911], [-10.669, -8.085, 17.894], [-8.129, -11.552, 18.036], [-6.857, -5.448, 20.03], [-9.358, -7.193, 20.014], [-6.836, -10.67, 20.014], [-4.347, -8.94, 20.026], [-9.345, -12.411, 20.03], [-11.838, -6.339, 20.014], [-6.844, -8.08, 20.03], [-4.356, -11.524, 20.014], [-9.358, -9.779, 20.03], [-9.348, -4.608, 20.026], [-5.6, -7.199, 22.098], [-8.1, -8.931, 22.098], [-5.6, -12.396, 22.098], [-10.6, -10.664, 22.098], [-10.6, -5.466, 22.098], [-5.6, -4.6, 22.098], [-8.1, -6.332, 22.098], [-5.6, -9.797, 22.098], [-10.6, -8.065, 22.098], [-8.1, -11.53, 22.098], [-6.85, -5.466, 24.18], [-9.35, -7.199, 24.18], [-6.85, -10.664, 24.18], [-4.349, -8.931, 24.18], [-9.35, -12.396, 24.18], [-11.851, -6.332, 24.181], [-6.85, -8.065, 24.181], [-4.349, -11.53, 24.181], [-9.35, -9.797, 24.181], [-9.35, -4.6, 24.181]]}, "notes_on_the_results": {"known_limit": "The work to part is the strained film's, while the metal's surface energy is the unstrained one. The contact angle, the cap on the work of adhesion and any interface energy therefore mix the two, and may be biased where the strain changes the film's area by over 5%, as it does in this cell. The size of that bias wasn't calculated. ", "warnings": ["The ceramic's top, from which the height is taken, is at its highest B, and 0.29 Å above the bare face's. Of the atoms in its outer 1 Å, 4 of 12 B have risen by 0.14 to 0.29 Å, 4 of 12 N have risen by 0.15 to 0.18 Å, 4 of 12 B have sunk by 0.11 to 0.14 Å and 4 of 12 N have sunk by 0.14 to 0.19 Å. The rest have kept their heights within 0.1 Å."]}, "run_times": ["search of a film's placings with PET-MAD (136 atoms): 114 s on 16 vCPUs (AMD EPYC).", "r²SCAN+rVV10 relaxation of a slab in our DFT code (136 atoms): 3,144 s on 60 vCPUs (Intel Xeon).", "r²SCAN+rVV10 relaxation of a slab in our DFT code, 5 runs (40 to 96 atoms): 64 to 206 s each on 16 vCPUs (AMD EPYC, Intel Xeon).", "r²SCAN+rVV10 levels of a slab in our DFT code (136 atoms): 147 s on 60 vCPUs (Intel Xeon)."]}